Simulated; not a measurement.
{"fragment": "CH3CH2CH2CH3", "formula": "C4H10", "face": "Ru(0001)", "about": "Part of a network of reactions for the thermal atomic layer deposition of Ru on itself. The slab was cut from the crystal at rev-vdW-DF2's lattice (a = 2.711, c = 4.276 Å), and is 6.4 Å thick, with its lowest 50% of atoms held. In rev-vdW-DF2's tests of this slab with Cl, CO and an adatom, a finer k-mesh than the energies' moved an energy of adsorption by up to 0.01 eV (0.5%), a wider cell (where the site was the same) by 0.01 eV (0.6%), and more held layers by 0.07 eV (3.3%), where the percentages are of those energies' mean size.", "method": "Plane-wave PAW DFT. rev-vdW-DF2 made the structures and vibrations, from starts that learned potentials proposed, and r²SCAN+rVV10, optB88-vdW and RPBE are single points on those structures. optB88-vdW is close kin to rev-vdW-DF2, so their agreement shows little, and RPBE has no dispersion, so it binds large fragments too weakly. A star marks what is adsorbed. Each fragment is alone in its cell on a clean face, where a film that grows is crowded and rough. Energies are electronic, with no zero-point energy unless they say so. The slab is Ru64, with its lowest 32 atoms held, in a cell of 1.02 nm² by 25 Å, with a dipole correction. Its k-mesh is 2×2 shifted for structures and 3×3 shifted for energies, which are extrapolated from a Gaussian smearing of 0.2 eV. Each energy had a search for lower electronic states. rev-vdW-DF2's also tested for a magnet, and the other methods have spin only where it found one. Free molecules and solids were relaxed in rev-vdW-DF2 too, in cells and meshes of their own, and each method has one cutoff for them and the slab. Atoms count as bonded within 1.22 times the sum of their covalent radii plus 0.1 Å, and hollows of different stacking aren't told apart. Wavenumbers are with the slab held still, so by the reduced mass the stretch of a bond to one of its atoms is too low, by up to about half where that atom is much the lighter.", "search": "The learned potential PET-MAD relaxed 56 starts, which were made by docking it at random sites. It then tried 32 changes to the lowest. Another learned potential relaxed 96 more starts. DFT relaxed 4 of the proposed structures.", "known_errors": ["Against 9 binding energies of H, O and small molecules on Ru, Rh and Ir, derived from measurements, the mean absolute error was 0.33 eV (29% of the mean size) in rev-vdW-DF2, 0.49 (43%) in r²SCAN+rVV10, 0.33 (29%) in optB88-vdW and 0.29 (25%) in RPBE. In rev-vdW-DF2, all of them were too strong. RPBE's error is mostly that of NH₃ and two alkanes, which it binds too weakly or not at all. In rev-vdW-DF2, 7 differences between them of over 0.2 eV (0.61 on average) were 25% off, and 100% had the right sign. So rev-vdW-DF2 missed our pass mark (0.2 eV and 25%, with differences under 50% off and 85% right in sign). Trends between faces are barely tested. No measured case had a halogen, a precursor or a large ligand, or was on Mo or a compound.", "A random 75 early fragments were searched again, about three times as hard and from another seed. In rev-vdW-DF2 that found a state over 0.1 eV lower (3% of a mean formation energy) in 6 of them, by at most 0.8 eV. The larger ones among them had had about 50 to 65 starts on PET-MAD, where later ones have 112."], "adsorption_energy_eV": {"reaction": "CH3CH2CH2CH3(g) → CH3CH2CH2CH3*", "rev-vdW-DF2": -0.53, "r²SCAN+rVV10": -0.7, "optB88-vdW": -0.61, "RPBE": 0.43, "range": "1.13 eV, 199% of their mean size (0.17 eV without RPBE)", "signs": "differ, but only by RPBE's"}, "formation_energy_eV": {"reaction": "4 CH4(g) → CH3CH2CH2CH3* + 3 H2(g)", "rev-vdW-DF2": 1.43, "r²SCAN+rVV10": 1.51, "optB88-vdW": 1.35, "RPBE": 2.82, "range": "1.47 eV, 83% of their mean size (0.16 eV without RPBE)", "signs": "agree"}, "desorption": {"about": "Whole, by detailed balance with an ideal gas, assuming that every collision sticks with no barrier, on 15 sites a nm². It may react sooner. The adsorbate's atoms vibrate harmonically on a rigid slab, with imaginary modes and those under 50 cm⁻¹ raised to that, which understates the entropy of what is loosely bound.", "°C": [200, 300, 400], "rev-vdW-DF2_zero_point_change_on_adsorbing_eV": -0.06, "free_energy_of_adsorption_at_10_Pa_eV": {"rev-vdW-DF2": [0.58, 0.81, 1.04], "r²SCAN+rVV10": [0.4, 0.63, 0.86], "optB88-vdW": [0.5, 0.73, 0.96]}, "log10_rate_constant_per_s": {"rev-vdW-DF2": [10.2, 11.1, 11.7], "r²SCAN+rVV10": [8.3, 9.5, 10.4], "optB88-vdW": [9.3, 10.4, 11.1], "range": [1.9, 1.6, 1.3]}, "unbound_at_this_structure_or_too_weakly_bound_for_a_rate_in": ["RPBE"]}, "in_rev-vdW-DF2": {"bonded": "no bond to the slab", "bonds_to_the_slab_Å": "none, and the nearest contact is 2.32 Å", "own_bonds_Å": {"C1–C5": 1.52, "C5–C8": 1.52, "C8–C11": 1.52}, "bader_charge_e": -0.01, "bader_charges_e": {"C1": 0.02, "C5": 0.05, "C8": 0.05, "C11": 0.02}, "work_function_eV": {"clean": 5.3, "with_it": 4.59}, "largest_move_of_a_slab_atom_Å": 0.02, "wavenumbers_cm-1": "30 50 53 81 83 161 173 247 263 281 423 667 750 824 902 943 1005 1048 1120 1129 1202 1225 1268 1328 1343 1344 1376 1389 1403 1408 1427 1430 2652 2675 2777 2785 2929 2934 2957 2959 3007 3008", "poses_and_their_eV_above_it_on_the_structures_mesh": [["no bond to the slab", 0.0], ["no bond to the slab", 0.06]], "structure_Å": "C1 0.00 0.00 3.29; H2 0.03 -1.10 3.26; H3 -0.56 0.31 4.19; H4 -0.60 0.34 2.42; C5 1.39 0.62 3.26; H6 1.99 0.25 4.11; H7 1.94 0.25 2.36; C8 1.38 2.14 3.25; H9 0.84 2.49 2.32; H10 0.76 2.52 4.08; C11 2.77 2.76 3.30; H12 3.39 2.40 2.44; H13 2.74 3.85 3.24; H14 3.31 2.47 4.21"}, "run_times": ["a search for a fragment's poses with the learned potential PET-MAD (78 atoms): 207 s on 16 vCPUs (AMD EPYC).", "relaxations with a learned potential, and not DFT (78 atoms): 14 s on one shared H100.", "rev-vdW-DF2 relaxation of a slab, 5 runs (64 to 78 atoms): 29 to 249 s each on 16 vCPUs (AMD EPYC).", "rev-vdW-DF2 single point on a slab, with a search for lower electronic states, 3 runs (64 to 78 atoms): 18 to 319 s each on 16 vCPUs (AMD EPYC).", "r²SCAN+rVV10 single point on a slab, with a search for lower electronic states, 2 runs (64 to 78 atoms): 115 to 154 s each on 16 vCPUs (AMD EPYC).", "optB88-vdW single point on a slab, with a search for lower electronic states, 2 runs (64 to 78 atoms): 35 to 47 s each on 16 vCPUs (AMD EPYC).", "RPBE single point on a slab, with a search for lower electronic states, 2 runs (64 to 78 atoms): 31 to 41 s each on 16 vCPUs (AMD EPYC).", "rev-vdW-DF2 force constants of an adsorbate by finite differences in the DFT code, 3 runs (78 atoms): 311 to 532 s each on 16 vCPUs (AMD EPYC)."]}